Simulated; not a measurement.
{"formula": "KNaAgF6", "space_group": "C2", "property": "Bader charges", "method": {"name": "r²SCAN, with Bader's analysis of the density", "program": "our DFT code", "known_error": "In our tests on over 100 crystals, our DFT code's and VASP's mean charges of an element differed by 0.01 e in the median, and by about 0.3 e at most, in perchlorates, where our DFT code's match a calculation with all the electrons."}, "notes": ["Sites are numbered by element in the order of the structure's list, and are given only where an element's atoms differ by 0.05 e or more.", "A Bader charge is not an oxidation state: in a salt it's usually smaller, and in an alloy it also counts how the atoms share the space.", "Our own script averages the atoms' charges, and gives any maximum of the density on a bond between two like atoms of a non-metal or metalloid to those atoms.", "The remaining notes are on the crystal's structure and ground state.", "r²SCAN can choose the wrong magnetic order, or give one to a crystal that really has none."], "caution": "The crystal's structure or ground state is in some doubt; see the notes after the results.", "values": {"mean_charges_e": {"K": 0.92, "Na": 0.91, "Ag": 1.79, "F": -0.6}, "charges_of_unlike_sites_e": {"F1": -0.58, "F2": -0.58, "F3": -0.65}, "mean_basin_volumes_Å3": {"K": 20.7, "Na": 8.2, "Ag": 11.1, "F": 17.5}}, "structure": {"cell": {"a": 5.839, "b": 9.609, "c": 5.521, "beta": 90.99}, "sites": [["K", "2a", 0, 0, 0], ["Na", "2b", 0, 0.6764, 0.5], ["Ag", "2b", 0, 0.3342, 0.5], ["F", "4c", 0.1388, 0.4793, 0.693], ["F", "4c", 0.1516, 0.1934, 0.6927], ["F", "4c", 0.2112, 0.8254, 0.7196]], "relaxed_in": "r²SCAN", "starting_structure": "a calculated one from the Alexandria database"}, "ground_state": {"method": "r²SCAN", "program": "our DFT code", "energy_above_hull_meV_per_atom": 25, "magnetic_order": "ferromagnetic", "kind_of_order_is_decided_in_this_method": false}, "notes_on_the_results": {"notes": ["The basins leave out 6% of the cell, where the density is under 0.001 electrons per bohr³.", "The remaining notes are on the crystal's structure and ground state.", "The magnetic order is undecided, since the lowest states are too close to rank with confidence.", "Without a U, the gap in r²SCAN of a compound with moments on an open d shell can be several times too narrow."]}, "run_times": {"this_property": ["Our DFT code, r²SCAN single point with Bader charges (9 atoms, 240 k-points, spin-polarised): 29 s on 16 vCPUs (Intel Xeon)."]}}